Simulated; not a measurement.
{"film": "amorphous Ga–Zn oxide (Ga:Zn = 2:1)", "defect": "one added H", "method": "Plane-wave PAW DFT in VASP 6.6.1, with the potentials In_d, Ga_d_GW, Zn, O and H, at 450 eV, in a periodic amorphous cell of about 72 metal atoms, made self-consistent at the one k-point (¼, ¼, ¼). Each run begins with a rough one in PBEsol, which in a charged cell gives a BRMIX warning, as it starts from neutral atoms. Every run is a single point at a structure that r²SCAN relaxed in our DFT code, in a cell that a learned potential had quenched. A defect's structure is a minimum from a search about one site. It needn't be the lowest there, nor its charge the stable one. The cell has one defect for about 100 O, and a uniform background cancels any charge. Its O are matched to the perfect film's by the least movement, which also names any vacant site, and a distance from the defect is from the nearest of that site and its H. r²SCAN and LAK are meta-GGAs, and HSE06 is a screened hybrid. A shift is a core electron's binding energy, as XPS sees it, less its element's mean in the perfect cell. An initial-state shift has no hole, and is that of the depth of r²SCAN's 1s level, for the metals too. A shift with the hole comes from the cost in total energy of taking an electron from one atom's O 1s, In 3d, Ga 2p or Zn 2p shell and out of the cell, while the valence electrons relax, without spin, and the atoms and the other core electrons are held. That cost less the 1s level's depth is set against its mean over eight O, or two atoms of that metal, drawn at random from the perfect cell, and the difference is added to the initial-state shift. A defect's cell is aligned with the perfect one on the levels of the half of the atoms that lie furthest from the defect. The atoms described are any hydroxyl's O, the nearest metal to any H on metal and, where electrons are trapped, the nearby metal or pair of metals whose spheres gain most s electrons in r²SCAN. Beside an H, those must also match the metals that hold the electrons in our DFT code. If that leaves no O or no metal, the most changed one is added, which is that within 4 Å whose 1s level the defect moves most, up or down. In, Ga and Zn count as bonded to O within 2.65, 2.35 and 2.5 Å, and to H within 2.45, 2.2 and 2.25, and H to O within 1.3.", "film's_making": "The film is modelled by 8 cubic, periodic and stoichiometric cells of 168 atoms, with no surface and no hydrogen of their own. A learned potential cooled each from a melt, at 10 K/ps from 1,900 to 700 K, at no pressure. r²SCAN relaxed the cells to zero pressure, though a cube keeps a shear stress of about 1 GPa, and aged them: it put a vacancy (neutral, and +2) or a proton at each O, or a hydride beside each metal atom, relaxed, undid that and relaxed again, and kept any form that was over 0.04 eV lower with no O–O or metal–metal bond. A wider search can still find lower ones. A sputtered or ALD film isn't made so, and its structure may differ.", "known_errors": "An initial-state shift can have the wrong sign beside a defect: in our first 450 or so defects, r²SCAN's hole added 0.4 to 1.0 eV at a hydroxyl, and took 0.3 to 1.0 eV from a metal with trapped electrons, 0.2 ± 0.1 from a hydride's metal and 0.1 ± 0.2 from an O beside a vacancy. Beside a charged defect that was alone, with no free carriers, the shifts would be roughly 0.2 eV higher for each positive charge and lower for each negative one, which can be 100% of them, and that isn't added. The few drawn atoms leave the zero of the shifts with a hole unsure by about 0.04 eV, or 8% of a shift of 0.5 eV. In five defects' cells, a cutoff of 600 eV or four k-points moved r²SCAN's shifts by at most 0.01 eV, or 2% of their mean size. Between gases, such shifts were within about 5% of those of PySCF with all electrons, though each metal had only two or three gases. No larger cell was tried, and no second code has repeated a film.", "lab_check": "Against hydroxyls' measured O 1s shifts in eight crystalline hydroxides and oxyhydroxides, r²SCAN's were 14% (0.16 eV) off on average, mostly too small, which passes our bar of 25%. LAK's and HSE06's were 12% off. In amorphous InGaZnO₄, ZnGa₂O₄ and ZnAl₂O₄, seven separations of O 1s from a metal's line, less the same in that metal's own oxide, were 92% (0.23 eV) off in r²SCAN, which misses that bar, though the sources themselves scatter by 0.1 to 0.3 eV. The shifts of metal–metal bonds in GaSe and InSe had the right sign and were 33% too small, but are too few for a test. No shift at a vacancy or a hydride was checked.", "series": "XPS shifts: added H atoms in amorphous Ga–Zn oxide (Ga:Zn = 2:1)", "cell": {"name": "cell 4, site 160", "atoms_with_no_defect": "Ga48 Zn24 O96", "side_Å": 12.8, "film's_density_g/cm³": 5.08}, "charge": "+1", "hydrogen_is": "a hydroxyl", "atoms_within_4_Å_of_the_defect_or_described_below,_by_their_numbers_in_this_cell,_xyz_in_Å": "H 168: 0.00 0.00 0.00; O 149: -0.07 1.03 0.21; O 90: 0.16 -1.36 -0.44; Ga 29: 0.58 1.63 -1.41; Ga 5: 0.95 1.38 1.73; Ga 33: -0.91 -2.39 0.61; O 162: 2.10 0.60 -1.76; O 72: -0.77 1.21 -2.54; O 160: 0.43 0.20 3.00; Ga 19: 0.97 -2.30 -1.77; O 158: 2.63 1.05 1.17; O 133: -3.10 0.23 -0.37; O 79: -1.94 -1.74 1.95; Zn 52: -1.56 -0.16 2.95; O 122: -2.02 1.62 2.16; Ga 25: -2.56 1.04 -2.03; Ga 26: 3.45 0.84 -0.46; Ga 45: -3.21 1.74 0.72; O 83: -2.41 -2.89 -0.50; O 95: 1.18 3.34 -1.37; O 150: -2.70 -0.89 -2.62; Ga 7: -3.46 -1.47 -0.99; O 163: 0.19 -3.69 1.34; O 145: -2.80 2.63 -0.93", "atoms": [{"line": "O 1s of atom 149", "is": "a hydroxyl's O", "neighbours_(and_how_many_O_each_metal_has)": "Ga at 1.85 Å (4 O), Ga at 1.87 Å (4 O); H at 1.053 Å", "from_the_defect_Å": 1.05, "in_the_perfect_film": "Ga at 1.78 Å (4 O), Ga at 1.79 Å (4 O)", "moved_from_there_Å": 1.19, "initial-state_shift_in_r²SCAN_eV": 0.56, "of_which_the_change_from_the_perfect_film_eV": 1.23, "shift_with_the_hole_eV": {"r²SCAN": 1.14, "LAK": 1.23, "HSE06": 1.18}}, {"line": "Ga 2p of atom 26", "is": "the most changed metal within 4 Å", "neighbours": "O at 1.83, 1.83, 1.83 and 1.89 Å; nearest metal Zn at 2.73 Å", "from_the_defect_Å": 3.57, "in_the_perfect_film": "O at 1.81, 1.84, 1.88 and 1.88 Å; nearest metal Zn at 2.95 Å", "moved_from_there_Å": 0.27, "initial-state_shift_in_r²SCAN_eV": -0.18, "of_which_the_change_from_the_perfect_film_eV": -0.4, "shift_with_the_hole_eV": {"r²SCAN": -0.12, "LAK": -0.13, "HSE06": -0.14}}], "other_atoms_within_4_Å": {"columns": "the atom (and its neighbours), its distance from the defect in Å, its initial-state shift in r²SCAN, and the change in that from the perfect film, in eV", "rows": ["O 90 (Ga2) 1.44 -0.32 0.46", "Ga 29 (4 O) 2.23 0.04 0.24", "Ga 5 (4 O) 2.41 0.05 0.11", "Ga 33 (4 O) 2.63 -0.30 0.08", "O 162 (Ga2Zn) 2.80 0.24 -0.20", "O 72 (Ga2Zn) 2.91 0.19 0.06", "O 160 (Ga2Zn) 3.03 -0.21 -0.03", "Ga 19 (4 O) 3.06 -0.12 0.27", "O 158 (Ga2Zn, was Ga3) 3.07 -0.31 -0.87", "O 133 (Ga3) 3.13 0.02 -0.01", "O 79 (GaZn2) 3.26 -0.82 -0.04", "Zn 52 (4 O) 3.34 -0.48 0.15", "O 122 (Ga2Zn) 3.38 0.10 -0.02", "Ga 25 (5 O) 3.43 0.09 -0.01", "Ga 45 (4 O) 3.72 0.06 -0.07", "O 83 (Ga3) 3.80 0.26 -0.04", "O 95 (GaZn2, was GaZn3) 3.80 0.26 -0.12", "O 150 (Ga3) 3.87 0.19 -0.01", "Ga 7 (4 O) 3.89 0.16 -0.04", "O 163 (Ga2Zn) 3.93 -0.23 0.06", "O 145 (Ga3) 3.95 0.04 0.05"]}, "initial-state_shifts_in_r²SCAN_of_the_cell's_95_O_other_than_a_hydroxyl's": {"mean_change_from_the_perfect_film_of_the_13_within_4_Å_eV": -0.05, "greatest_eV": {"here": 1.23, "at_the_same_sites_in_the_perfect_film": 1.01}, "number_over_+0.8_eV": {"here": 3, "at_the_same_sites_in_the_perfect_film": 1}}, "rough_addition_to_the_shifts_beside_the_defect_if_it_were_alone,_with_no_background_or_free_carriers,_as_a_point_charge_in_the_film's_calculated_static_permittivity_eV": 0.25, "mean_seconds_for_one_hole_on_16_vCPUs,_with_the_last_two_starting_from_r²SCAN's_orbitals": {"the start in PBEsol": 254, "r²SCAN": 310, "LAK": 335, "HSE06": 2957}, "run_times": ["r²SCAN ground state, with core levels and field gradients, in VASP, 2 runs (168 to 169 atoms): 537 to 762 s each on 16 vCPUs (AMD EPYC, Intel Xeon).", "single points with a core hole in r²SCAN, then LAK, then HSE06, in VASP, 2 runs (169 atoms): 3,594 to 4,120 s each on 16 vCPUs (AMD EPYC).", "LAK ground state, with core levels and field gradients, in VASP (169 atoms): 646 s on 16 vCPUs (AMD EPYC).", "HSE06 ground state, with core levels and field gradients, in VASP (169 atoms): 2,403 s on 16 vCPUs (Intel Xeon)."]}